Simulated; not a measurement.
{"formula": "Na5IO4Cl2", "space_group": "Amm2", "property": "Bader charges", "method": {"name": "r²SCAN, with Bader's analysis of the density", "program": "our DFT code", "known_error": "In our tests on over 100 crystals, our DFT code's and VASP's mean charges of an element differed by 0.01 e in the median, and by about 0.3 e at most, in perchlorates, where our DFT code's match a calculation with all the electrons."}, "notes": ["Sites are numbered by element in the order of the structure's list, and are given only where an element's atoms differ by 0.05 e or more.", "A Bader charge is not an oxidation state: in a salt it's usually smaller, and in an alloy it also counts how the atoms share the space.", "Our own script averages the atoms' charges, and gives any maximum of the density on a bond between two like atoms of a non-metal or metalloid to those atoms.", "The values leave out spin–orbit coupling.", "The remaining notes are on the crystal's structure and ground state.", "The gap in r²SCAN is typically 20 to 30% too narrow, by our tests."], "structure": {"cell": {"a": 6.905, "b": 10.681, "c": 6.294}, "sites": [["Na", "2a", 0, 0, 0], ["Na", "8f", 0.2811, 0.198, 0.35], ["I", "2b", 0.5, 0, 0.0216], ["Cl", "4d", 0, 0.1661, 0.6639], ["O", "4c", 0.2834, 0, 0.1951], ["O", "4e", 0.5, 0.1824, 0.0472]], "relaxed_in": "r²SCAN", "starting_structure": "a calculated one from the Alexandria database"}, "values": {"mean_charges_e": {"Na": 0.88, "I": 2.54, "Cl": -0.88, "O": -1.29}, "charges_of_unlike_sites_e": {"O1": -1.24, "O2": -1.34}, "mean_basin_volumes_Å3": {"Na": 9.3, "I": 22.4, "Cl": 37.7, "O": 19.5}}, "ground_state": {"method": "r²SCAN", "program": "our DFT code", "energy_above_hull_meV_per_atom": 94, "magnetic_order": "none"}, "notes_on_the_results": {"notes": ["The basins leave out 4% of the cell, where the density is under 0.001 electrons per bohr³."]}, "run_times": {"this_property": ["Our DFT code, r²SCAN single point with Bader charges (12 atoms, 180 k-points): 31 s on 4 vCPUs (Intel Xeon)."]}}